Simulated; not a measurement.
{"formula": "C7H19CoN12", "space_group": "P-1", "property": "electric field gradients and quadrupole couplings", "method": {"name": "r²SCAN+rVV10", "program": "dft", "known_error": "In our tests on 74 crystals, 83 quadrupole couplings of various elements lay typically 10% from the measured ones, and within 25% four times in five, though small ones can be far off."}, "notes": ["The gradients are for atoms at rest. Vzz is the tensor's principal value of largest size. A coupling is the size of eQVzz/h, for the isotope's tabulated quadrupole moment Q (Stone, IAEA, INDC(NDS)-0833, 2021). A site's number counts its element's sites in the structure's order.", "Our tests had no ²H, and no ¹⁴N in a molecule. Where water or a CH₃, NH₃ or NH₄ group turns, a measured coupling is an average, and can be far smaller.", "The remaining notes are on the crystal's structure and ground state.", "r²SCAN makes azides too stable beside N₂. So an azide can seem stable though the real one would release energy by giving off N₂.", "In a crystal of molecules, the gap in r²SCAN+rVV10 was typically 35 to 45% narrower than by G₀W₀ in our tests."], "caution": "Some of these results are doubtful; see the notes after them.", "values": {"sites": {"Co": {"Vzz_1e21_V_per_m2": 2.28, "asymmetry": 0.87, "Vzz_axis": "towards a neighbouring N", "isotope": "59Co", "quadrupole_coupling_size_MHz": 23.1, "highest_NQR_line_MHz": 4.55}, "C1": {"Vzz_1e21_V_per_m2": 2.8, "asymmetry": 0.19}, "C2": {"Vzz_1e21_V_per_m2": 2.91, "asymmetry": 0.18}, "C3": {"Vzz_1e21_V_per_m2": 3.19, "asymmetry": 0.11}, "C4": {"Vzz_1e21_V_per_m2": -0.7, "asymmetry": 0.76}, "C5": {"Vzz_1e21_V_per_m2": -0.59, "asymmetry": 0.92}, "C6": {"Vzz_1e21_V_per_m2": 3.07, "asymmetry": 0.21}, "C7": {"Vzz_1e21_V_per_m2": 3.19, "asymmetry": 0.29}, "N1": {"Vzz_1e21_V_per_m2": 6.25, "asymmetry": 0.37, "isotope": "14N", "quadrupole_coupling_size_MHz": 3.09, "highest_NQR_line_MHz": 2.6}, "N2": {"Vzz_1e21_V_per_m2": 6.41, "asymmetry": 0.44, "isotope": "14N", "quadrupole_coupling_size_MHz": 3.17, "highest_NQR_line_MHz": 2.72}, "N3": {"Vzz_1e21_V_per_m2": -1.12, "asymmetry": 0.96, "isotope": "14N", "quadrupole_coupling_size_MHz": 0.553, "highest_NQR_line_MHz": 0.547}, "N4": {"Vzz_1e21_V_per_m2": -4.11, "asymmetry": 0.48, "isotope": "14N", "quadrupole_coupling_size_MHz": 2.03, "highest_NQR_line_MHz": 1.77}, "N5": {"Vzz_1e21_V_per_m2": -3.67, "asymmetry": 0.26, "isotope": "14N", "quadrupole_coupling_size_MHz": 1.81, "highest_NQR_line_MHz": 1.48}, "N6": {"Vzz_1e21_V_per_m2": -4.31, "asymmetry": 0.45, "isotope": "14N", "quadrupole_coupling_size_MHz": 2.13, "highest_NQR_line_MHz": 1.84}, "N7": {"Vzz_1e21_V_per_m2": -3.67, "asymmetry": 0.23, "isotope": "14N", "quadrupole_coupling_size_MHz": 1.82, "highest_NQR_line_MHz": 1.47}, "N8": {"Vzz_1e21_V_per_m2": -1.16, "asymmetry": 0.84, "isotope": "14N", "quadrupole_coupling_size_MHz": 0.572, "highest_NQR_line_MHz": 0.549}, "N9": {"Vzz_1e21_V_per_m2": -1.15, "asymmetry": 0.8, "isotope": "14N", "quadrupole_coupling_size_MHz": 0.57, "highest_NQR_line_MHz": 0.542}, "N10": {"Vzz_1e21_V_per_m2": 6.23, "asymmetry": 0.35, "isotope": "14N", "quadrupole_coupling_size_MHz": 3.08, "highest_NQR_line_MHz": 2.58}, "N11": {"Vzz_1e21_V_per_m2": -3.71, "asymmetry": 0.45, "isotope": "14N", "quadrupole_coupling_size_MHz": 1.83, "highest_NQR_line_MHz": 1.58}, "N12": {"Vzz_1e21_V_per_m2": -5.07, "asymmetry": 0.05, "isotope": "14N", "quadrupole_coupling_size_MHz": 2.51, "highest_NQR_line_MHz": 1.91}, "H1": {"Vzz_1e21_V_per_m2": 3.25, "asymmetry": 0.08, "isotope": "2H", "quadrupole_coupling_size_MHz": 0.225, "highest_NQR_line_MHz": 0.173}, "H2": {"Vzz_1e21_V_per_m2": 3.26, "asymmetry": 0.08, "isotope": "2H", "quadrupole_coupling_size_MHz": 0.226, "highest_NQR_line_MHz": 0.174}, "H3": {"Vzz_1e21_V_per_m2": 3.32, "asymmetry": 0.06, "isotope": "2H", "quadrupole_coupling_size_MHz": 0.229, "highest_NQR_line_MHz": 0.175}, "H4": {"Vzz_1e21_V_per_m2": 3.36, "asymmetry": 0.08, "isotope": "2H", "quadrupole_coupling_size_MHz": 0.232, "highest_NQR_line_MHz": 0.179}, "H5": {"Vzz_1e21_V_per_m2": 2.73, "asymmetry": 0.05, "isotope": "2H", "quadrupole_coupling_size_MHz": 0.188, "highest_NQR_line_MHz": 0.144}, "H6": {"Vzz_1e21_V_per_m2": 2.68, "asymmetry": 0.05, "isotope": "2H", "quadrupole_coupling_size_MHz": 0.185, "highest_NQR_line_MHz": 0.141}, "H7": {"Vzz_1e21_V_per_m2": 2.84, "asymmetry": 0.07, "isotope": "2H", "quadrupole_coupling_size_MHz": 0.196, "highest_NQR_line_MHz": 0.151}, "H8": {"Vzz_1e21_V_per_m2": 2.73, "asymmetry": 0.04, "isotope": "2H", "quadrupole_coupling_size_MHz": 0.188, "highest_NQR_line_MHz": 0.143}, "H9": {"Vzz_1e21_V_per_m2": 2.74, "asymmetry": 0.07, "isotope": "2H", "quadrupole_coupling_size_MHz": 0.189, "highest_NQR_line_MHz": 0.145}, "H10": {"Vzz_1e21_V_per_m2": 2.69, "asymmetry": 0.03, "isotope": "2H", "quadrupole_coupling_size_MHz": 0.186, "highest_NQR_line_MHz": 0.141}, "H11": {"Vzz_1e21_V_per_m2": 2.72, "asymmetry": 0.04, "isotope": "2H", "quadrupole_coupling_size_MHz": 0.188, "highest_NQR_line_MHz": 0.143}, "H12": {"Vzz_1e21_V_per_m2": 2.68, "asymmetry": 0.03, "isotope": "2H", "quadrupole_coupling_size_MHz": 0.185, "highest_NQR_line_MHz": 0.14}, "H13": {"Vzz_1e21_V_per_m2": 2.73, "asymmetry": 0.03, "isotope": "2H", "quadrupole_coupling_size_MHz": 0.189, "highest_NQR_line_MHz": 0.143}, "H14": {"Vzz_1e21_V_per_m2": 2.72, "asymmetry": 0.08, "isotope": "2H", "quadrupole_coupling_size_MHz": 0.188, "highest_NQR_line_MHz": 0.145}, "H15": {"Vzz_1e21_V_per_m2": 2.58, "asymmetry": 0.08, "isotope": "2H", "quadrupole_coupling_size_MHz": 0.178, "highest_NQR_line_MHz": 0.137}, "H16": {"Vzz_1e21_V_per_m2": 2.71, "asymmetry": 0.07, "isotope": "2H", "quadrupole_coupling_size_MHz": 0.187, "highest_NQR_line_MHz": 0.144}, "H17": {"Vzz_1e21_V_per_m2": 2.6, "asymmetry": 0.07, "isotope": "2H", "quadrupole_coupling_size_MHz": 0.179, "highest_NQR_line_MHz": 0.138}, "H18": {"Vzz_1e21_V_per_m2": 2.69, "asymmetry": 0.03, "isotope": "2H", "quadrupole_coupling_size_MHz": 0.186, "highest_NQR_line_MHz": 0.141}, "H19": {"Vzz_1e21_V_per_m2": 2.69, "asymmetry": 0.07, "isotope": "2H", "quadrupole_coupling_size_MHz": 0.186, "highest_NQR_line_MHz": 0.143}}}, "structure": {"cell": {"a": 8.678, "b": 8.74, "c": 9.406, "alpha": 106.12, "beta": 90.6, "gamma": 105.97}, "sites": [["Co", "2i", 0.1307, 0.2904, 0.2718], ["C", "2i", 0.2121, 0.9701, 0.2423], ["C", "2i", 0.2974, 0.6566, 0.3812], ["C", "2i", 0.3345, 0.3101, 0.0238], ["C", "2i", 0.3402, 0.0157, 0.1416], ["C", "2i", 0.4256, 0.6408, 0.2758], ["C", "2i", 0.4358, 0.1969, 0.1983], ["C", "2i", 0.4735, 0.4839, 0.2618], ["N", "2i", 0.0086, 0.2381, 0.0791], ["N", "2i", 0.0706, 0.7199, 0.6333], ["N", "2i", 0.0811, 0.6848, 0.9379], ["N", "2i", 0.0834, 0.0478, 0.232], ["N", "2i", 0.1103, 0.2287, 0.648], ["N", "2i", 0.1456, 0.5286, 0.3138], ["N", "2i", 0.1697, 0.6152, 0.9612], ["N", "2i", 0.1743, 0.2759, 0.5546], ["N", "2i", 0.1848, 0.8402, 0.679], ["N", "2i", 0.2466, 0.328, 0.4621], ["N", "2i", 0.2973, 0.9539, 0.7177], ["N", "2i", 0.3522, 0.3212, 0.1833], ["H", "2i", -0.0009, 0.0077, 0.2988], ["H", "2i", 0.0273, -0.0052, 0.1266], ["H", "2i", 0.0584, 0.545, 0.3834], ["H", "2i", 0.1115, 0.5499, 0.2185], ["H", "2i", 0.1577, 0.8358, 0.214], ["H", "2i", 0.2641, 0.0142, 0.3579], ["H", "2i", 0.2595, 0.1878, 0.9601], ["H", "2i", 0.2784, 0.7794, 0.4065], ["H", "2i", 0.2789, 0.4019, 0.0074], ["H", "2i", 0.2875, 0.9825, 0.027], ["H", "2i", 0.3297, 0.6366, 0.4856], ["H", "2i", 0.3839, 0.6479, 0.1683], ["H", "2i", 0.4253, 0.9439, 0.1406], ["H", "2i", 0.454, 0.3309, 0.9835], ["H", "2i", 0.4174, 0.5123, 0.7967], ["H", "2i", 0.472, 0.2258, 0.3164], ["H", "2i", 0.4542, 0.7796, 0.8584], ["H", "2i", 0.4663, 0.2539, 0.6829], ["H", "2i", 0.5024, 0.4788, 0.3731]], "relaxed_in": "r²SCAN+rVV10", "starting_structure": "a measured one from the Crystallography Open Database"}, "ground_state": {"method": "r²SCAN+rVV10", "program": "dft", "energy_above_hull_meV_per_atom": 235, "magnetic_order": "none"}, "notes_on_the_results": {"notes": ["By Löwdin's projections, Co's d orbitals hold 7.45 electrons, and dxy + dx²−y² − (dxz + dyz)/2 − dz² is 0.00, with z along the axis of Vzz. These counts move charge from anions to cations, so they compare only between sites with like neighbours, and to about 0.03 electron. A positive imbalance makes Vzz more positive, but uneven p orbitals, which aren't counted, often outweigh it.", "Where the asymmetry is near 1, Vzz's sign and axis say little.", "The remaining notes are on the crystal's structure and ground state.", "Its volume ends 6% smaller than in the measured structure from which it began. The calculation leaves out thermal and zero-point expansion."]}, "run_times": {"this_property": ["r²SCAN+rVV10 single point with electric field gradients (78 atoms, 72 k-points): 35 s on 16 vCPUs (AMD EPYC).", "r²SCAN+rVV10 single point (78 atoms, 72 k-points): 2.0 min on 16 vCPUs (Intel Xeon).", "Together these used 42 vCPU-minutes."]}}